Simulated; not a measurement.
{"formula": "Ti6GaAl", "space_group": "P-6m2", "property": "Bader charges", "method": {"name": "r²SCAN, with Bader's analysis of the density", "program": "our DFT code", "known_error": "In our tests on over 100 crystals, our DFT code's and VASP's mean charges of an element differed by 0.01 e in the median, and by about 0.3 e at most, in perchlorates, where our DFT code's match a calculation with all the electrons."}, "notes": ["Sites are numbered by element in the order of the structure's list, and are given only where an element's atoms differ by 0.05 e or more.", "A Bader charge is not an oxidation state: in a salt it's usually smaller, and in an alloy it also counts how the atoms share the space.", "Our own script averages the atoms' charges, and gives any maximum of the density on a bond between two like atoms of a non-metal or metalloid to those atoms.", "Electrons between the atoms, as in an electride, count as an atom's unless the density has a maximum there."], "caution": "The crystal's structure or ground state is in some doubt; see the notes after the results.", "values": {"mean_charges_e": {"Ti": 0.51, "Ga": -1.64, "Al": -1.4}, "charges_of_unlike_sites_e": {"Ti1": 0.47, "Ti2": 0.54}, "mean_basin_volumes_Å3": {"Ti": 14.4, "Ga": 22.6, "Al": 22.0}}, "structure": {"cell": {"a": 5.717, "c": 4.636}, "sites": [["Ti", "3j", 0.4966, 0.5034, 0], ["Ti", "3k", 0.8372, 0.1628, 0.5], ["Ga", "1a", 0, 0, 0], ["Al", "1d", "1/3", "2/3", 0.5]], "relaxed_in": "r²SCAN", "starting_structure": "a calculated one from the Open Quantum Materials Database"}, "ground_state": {"method": "r²SCAN", "program": "our DFT code", "energy_above_hull_meV_per_atom": 0, "magnetic_order": "ferrimagnetic", "kind_of_order_is_decided_in_this_method": false}, "notes_on_the_results": {"notes": ["The remaining notes are on the crystal's structure and ground state.", "DFT often gives a metal weak moments that the real one lacks, so this one's may not be real."]}, "run_times": {"this_property": ["Our DFT code, r²SCAN single point with Bader charges (8 atoms, 891 k-points, spin-polarised): 97 s on 4 vCPUs (AMD EPYC)."]}}